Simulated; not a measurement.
{"formula": "YScAs", "space_group": "P4/nmm", "property": "relaxed structure and formation energy", "method": {"name": "r²SCAN", "program": "dft", "known_error": "On compounds other than oxides and halides in our tests, it missed measured formation enthalpies by 0.06 eV per atom and volumes by 1.6% on average. Its competing phases and elements may have used any of our builds. Put on one zero, their energies agreed within 0.13 meV per atom in nine of ten, but about one magnetic run in fifty ended in another state."}, "notes": ["A learned potential took the relaxation's first steps, and DFT finished it. No distortion of lower symmetry was looked for, except any that an order of spins or orbitals brings, so the crystal may be unstable against one.", "The hull is built from a list of measured and predicted phases of these elements, in the same method. Most of those were relaxed by a learned potential and then loosely by DFT, which in a few left the potential's cell as it was.", "In our tests the cohesive energies of 22 transition metals missed by 0.4 eV per atom on average, and a compound carries its elements' errors in proportion.", "The states at the Fermi level are averaged over about 0.1 eV.", "Our list of phases has no other structure of this formula, so none was compared."], "caution": "Some of these results are doubtful; see the notes after them.", "values": {"formation_energy_eV_per_atom": -1.182, "energy_above_hull_meV_per_atom": 28, "cohesive_energy_eV_per_atom": 4.86, "band_gap_eV": 0.0, "states_at_fermi_level_per_eV_per_atom": 0.62, "unenhanced_sommerfeld_coefficient_mJ_per_K2_per_mol_of_atoms": 1.46, "density_g_per_cm3": 5.19, "volume_Å3_per_atom": 22.28, "magnetic_order": "ferromagnetic", "kind_of_order_is_decided_in_this_method": false, "net_moment_μB_per_formula_unit": 0.19, "dimensions_of_bonding": 3, "is_polar": false, "nearest_neighbours_Å": {"Sc–Sc": 2.91, "Sc–As": 2.92, "Y–As": 3.0}, "neighbours": {"Y": "5 As (4 at 3.00 and 1 at 3.02 Å), 4 Sc at 3.46 Å and 4 Y at 3.71 Å", "Sc": "4 Sc at 2.91 Å, 4 As at 2.92 Å and 4 Y at 3.46 Å [ScAs₄ tetrahedron, angles 90 to 120°]", "As": "4 Sc at 2.92 Å and 5 Y (4 at 3.00 and 1 at 3.02 Å)"}, "lowest_mixture_of_other_formulas": [{"formula": "YAs", "space_group": "Fm-3m", "share_of_atoms": 0.667, "formation_energy_eV_per_atom": -1.816, "structure_is_from": "the Materials Project"}, {"formula": "Sc", "share_of_atoms": 0.333}], "energy_above_that_mixture_meV_per_atom": 28}, "structure": {"origin_choice": 2, "cell": {"a": 4.121, "c": 7.871}, "sites": [["Y", "2c", 0.25, 0.25, 0.3539], ["Sc", "2a", 0.75, 0.25, 0], ["As", "2c", 0.25, 0.25, 0.7374]], "relaxed_in": "r²SCAN", "before_relaxation": {"source": "a calculated one from the Alexandria database", "space_group": "P4/nmm", "origin_choice": 2, "cell": {"a": 4.131, "c": 7.868}, "sites": [["Y", "2c", 0.25, 0.25, 0.3529], ["Sc", "2a", 0.75, 0.25, 0], ["As", "2c", 0.25, 0.25, 0.7368]]}}, "notes_on_the_results": {"notes": ["Through its 5 As, Y shares edges with 8 Y and 4 Sc, and corners with 4 Y (Y–As–Y 152°) and 12 Sc. Through its 4 As, Sc shares edges with 4 Y and 4 Sc, and corners with 12 Y and 4 Sc (Sc–As–Sc 90°).", "The formation energy is relative to hcp Y (ferromagnetic in r²SCAN, unlike the real metal; the moments lower that metal by about 40 meV per Y atom), hcp Sc (ferromagnetic in r²SCAN, unlike the real metal; the moments lower that metal by about 40 meV per Sc atom) and black As (not its usual form).", "The relaxed crystal is itself among the listed phases, one from Alexandria.", "The magnetic order is undecided, since the lowest states are too close to rank with confidence. DFT often gives a metal weak moments that the real one lacks, so this one's may not be real."]}, "run_times": {"relaxation_and_ground_state": ["The learned potential PET-MAD, first guess at the structure, which DFT may not use (6 atoms): 13 s on 4 vCPUs (AMD EPYC).", "r²SCAN single point, 11 runs: from 5 s (6 atoms, 216 k-points, light settings) to 83 s (6 atoms, 648 k-points, spin-polarised) on 4 vCPUs, summing to 5.2 min.", "r²SCAN single point (12 atoms, 144 k-points, spin-polarised, light settings): 37 s on 16 vCPUs (Intel Xeon).", "r²SCAN relaxation, 2 runs (spin-polarised): 14 s (6 atoms, 294 k-points, 5 steps) and 36 s (12 atoms, 324 k-points, 4 steps) on 4 vCPUs.", "r²SCAN single point, 2 runs (12 atoms, spin-polarised, light settings): 25 s (147 k-points) and 33 s (108 k-points) on 4 vCPUs (Intel Xeon 6975P-C).", "r²SCAN single point with band energies (6 atoms, 648 k-points, bands at 165 k-points, spin-polarised): 25 s on 4 vCPUs (AMD EPYC).", "Together these used 40 vCPU-minutes."]}}